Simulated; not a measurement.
{"formula": "Ni2PtGe4", "space_group": "R-3m", "property": "electric field gradients and quadrupole couplings", "method": {"name": "r²SCAN", "program": "our DFT code", "known_error": "These runs use's own PAW data, which differ from the ground state's."}, "notes": ["The gradients are for atoms at rest. Vzz is the tensor's principal value of largest size. A coupling is the size of eQVzz/h, for the isotope's tabulated quadrupole moment Q (Stone, IAEA, INDC(NDS)-0833, 2021). A site's number counts its element's sites in the structure's order.", "Spin–orbit coupling is left out, which can move the gradients at and beside Pt. In our tests it moved some heavy elements' by next to nothing, and Bi's in Bi₂Se₃ by over half.", "We haven't compared a gradient at Pt with measurement, so the known error doesn't cover it."], "caution": "Some of these results are doubtful; see the notes after them.", "values": {"sites": {"Ni": {"Vzz_1e21_V_per_m2": -0.8, "asymmetry": 0.0, "isotope": "61Ni", "quadrupole_coupling_size_MHz": 3.13, "highest_NQR_line_MHz": 1.57}, "Pt": {"Vzz_1e21_V_per_m2": -21.9, "asymmetry": 0.0, "Vzz_axis": "along c (towards a neighbouring Ni)"}, "Ge1": {"Vzz_1e21_V_per_m2": 0.57, "asymmetry": 0.0, "isotope": "73Ge", "quadrupole_coupling_size_MHz": 2.71, "highest_NQR_line_MHz": 0.452}, "Ge2": {"Vzz_1e21_V_per_m2": 6.54, "asymmetry": 0.0, "isotope": "73Ge", "quadrupole_coupling_size_MHz": 31.0, "highest_NQR_line_MHz": 5.17}}}, "structure": {"cell": {"a": 3.816, "c": 25.404}, "sites": [["Ni", "6c", 0, 0, 0.1011], ["Pt", "3a", 0, 0, 0], ["Ge", "6c", 0, 0, 0.1972], ["Ge", "6c", 0, 0, 0.3868]], "relaxed_in": "r²SCAN", "starting_structure": "a calculated one from the Alexandria database"}, "ground_state": {"method": "r²SCAN", "program": "our DFT code", "energy_above_hull_meV_per_atom": 27, "magnetic_order": "none"}, "notes_on_the_results": {"notes": ["By Löwdin's projections in our DFT code, Pt's d orbitals hold 8.96 electrons, and dxy + dx²−y² − (dxz + dyz)/2 − dz² is +0.06, with z along the axis of Vzz. These counts move charge from anions to cations, so they compare only between sites with like neighbours, and to about 0.03 electron. A positive imbalance makes Vzz more positive, but uneven p orbitals, which aren't counted, often outweigh it.", "The gradient at Pt is what is left of large parts that cancel.", "The gradient at Ni is less sure than the known error says. In our repeats of gradients over 0.3 × 10²¹ V/m² that passed our other checks, our DFT code's and VASP's sizes differed by over a quarter at 17 of 48 sites of Ni, against 4% of the sites of most other elements.", "At Ni, Ge1 and Ge2, a coarser mesh of k-points may change the gradient by up to a quarter, or by 0.04 × 10²¹ V/m² where it is small."]}, "run_times": {"this_property": ["Our DFT code, r²SCAN single point with electric field gradients (7 atoms, 4,624 k-points): 59 s on 4 vCPUs (Intel Xeon).", "Our DFT code, r²SCAN single point with electric field gradients on a coarser k-mesh as a check (7 atoms, 2,646 k-points): 61 s on 4 vCPUs (Intel Xeon).", "Our DFT code, r²SCAN single point (7 atoms, 968 k-points): 21 s on 4 vCPUs (AMD EPYC).", "Together these used 9.4 vCPU-minutes."]}}